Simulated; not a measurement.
{"formula": "K2ThBr6", "space_group": "P2_1/c", "property": "electric field gradients and quadrupole couplings", "method": {"name": "r²SCAN+rVV10", "program": "dft", "known_error": "In our tests on 74 crystals, 83 quadrupole couplings of various elements lay typically 10% from the measured ones, and within 25% four times in five, though small ones can be far off."}, "notes": ["The gradients are for atoms at rest. Vzz is the tensor's principal value of largest size. A coupling is the size of eQVzz/h, for the isotope's tabulated quadrupole moment Q (Stone, IAEA, INDC(NDS)-0833, 2021). A site's number counts its element's sites in the structure's order.", "Spin–orbit coupling is left out, which can move the gradients at and beside Th. In our tests it moved some heavy elements' by next to nothing, and Bi's in Bi₂Se₃ by over half.", "We haven't compared a gradient at Th with measurement, so the known error doesn't cover it.", "The remaining notes are on the crystal's structure and ground state.", "The gap of a halide in r²SCAN+rVV10 is typically 25 to 35% too narrow, by our tests.", "With spin–orbit coupling a gap in r²SCAN+rVV10 is usually too narrow, so it needn't be nearer the real one than the gap without."], "caution": "Some of these results are doubtful; see the notes after them.", "values": {"sites": {"K": {"Vzz_1e21_V_per_m2": -0.57, "asymmetry": 0.26, "isotope": "39K", "quadrupole_coupling_size_MHz": 0.834, "highest_NQR_line_MHz": 0.421}, "Th": {"Vzz_1e21_V_per_m2": 4.83, "asymmetry": 0.55, "isotope": "229Th", "quadrupole_coupling_size_MHz": 363, "highest_NQR_line_MHz": 103}, "Br1": {"Vzz_1e21_V_per_m2": 4.09, "asymmetry": 0.76, "Vzz_axis": "at 13° to its shortest bond (to Th)", "isotope": "79Br", "quadrupole_coupling_size_MHz": 30.5, "highest_NQR_line_MHz": 16.6}, "Br2": {"Vzz_1e21_V_per_m2": -5.97, "asymmetry": 0.98, "isotope": "79Br", "quadrupole_coupling_size_MHz": 44.6, "highest_NQR_line_MHz": 25.6}, "Br3": {"Vzz_1e21_V_per_m2": 4.13, "asymmetry": 0.7, "Vzz_axis": "towards a neighbouring Th", "isotope": "79Br", "quadrupole_coupling_size_MHz": 30.8, "highest_NQR_line_MHz": 16.6}}}, "structure": {"cell": {"a": 7.381, "b": 8.23, "c": 12.637, "beta": 123.52}, "sites": [["K", "4e", 0.283, 0.0926, 0.7487], ["Th", "2a", 0, 0, 0], ["Br", "4e", 0.1511, 0.0272, 0.2596], ["Br", "4e", 0.2273, 0.7013, 0.051], ["Br", "4e", 0.3709, 0.1796, 0.0525]], "relaxed_in": "r²SCAN+rVV10", "starting_structure": "a calculated one from the Alexandria database"}, "ground_state": {"method": "r²SCAN+rVV10", "program": "dft", "energy_above_hull_meV_per_atom": 0, "magnetic_order": "none"}, "notes_on_the_results": {"notes": ["By Löwdin's projections, Br1's p orbital along the axis of Vzz holds 1.75 electrons, and the two across it 1.85 each on average; Br2's p orbital along the axis of Vzz holds 1.86 electrons, and the two across it 1.80 each on average; Br3's p orbital along the axis of Vzz holds 1.75 electrons, and the two across it 1.86 each on average. These counts move charge from anions to cations, so they compare only between sites with like neighbours, and to about 0.03 electron. In our tests an imbalance of under 0.2 electron followed the gradient poorly.", "Where the asymmetry is near 1, Vzz's sign and axis say little.", "The remaining notes are on the crystal's structure and ground state.", "The crystal's relaxation moved far from the starting structure."]}, "run_times": {"this_property": ["r²SCAN+rVV10 single point with electric field gradients (18 atoms, 72 k-points): 10 s on 16 vCPUs (AMD EPYC).", "r²SCAN+rVV10 single point (18 atoms, 72 k-points): 11 s on 16 vCPUs (AMD EPYC).", "Together these used 5.6 vCPU-minutes."]}}